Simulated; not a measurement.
{"formula": "Rb3La2PuSe6", "space_group": "C2/m", "property": "relaxed structure and formation energy", "method": {"name": "r²SCAN+rVV10", "program": "dft", "known_error": "On compounds of Pa to Cm in our tests, with or without rVV10, it missed over 50 measured formation enthalpies by 0.07 to 0.08 eV per atom and 147 volumes by 2.2% on average."}, "notes": ["A learned potential took the relaxation's first steps, and DFT finished it. No distortion of lower symmetry was looked for, except any that an order of spins or orbitals brings, so the crystal may be unstable against one.", "The values with spin–orbit coupling rest on a further run, with no atom moved and the spins started along c. All the others leave it out. With Pa to Cm we haven't tested the coupling's effect on the formation energy against measurement, and it can differ much between functionals and between programs.", "The hull is built from a list of measured and predicted phases of these elements, in the same method. Most of those were relaxed by a learned potential and then loosely by DFT, which in a few left the potential's cell as it was.", "In our tests the cohesive energies of Th to Cm missed by up to 1 eV per atom.", "The density takes Pu's mass number as 244.", "A label such as Rb1 counts that element's sites, in the structure's order.", "The formation energy is relative to bcc Rb, double hcp La, distorted δ-Pu (not its usual form, antiferromagnetic in r²SCAN+rVV10, unlike the real metal) and trigonal Se.", "Our list of phases has no other structure of this formula, so none was compared.", "A partly filled 5f shell has several states in r²SCAN, and a calculation can end in one that is up to 0.1 eV per atom above the lowest, with another gap and another ranking of the magnetic orders.", "The moments on plutonium are the spins alone, without the orbital moment, which opposes the spin and is usually as large or larger. The real moments on plutonium, and their order, may be quite different, or they may vanish. With five 5f electrons plutonium's real moment is about 1 μB at most, and with six it is zero, so a larger spin here doesn't mean a larger real moment.", "Plutonium has no stable isotope, so this crystal is radioactive.", "With spin–orbit coupling a gap in r²SCAN+rVV10 is usually too narrow, so it needn't be nearer the real one than the gap without.", "r²SCAN+rVV10 can choose the wrong magnetic order, or give one to a crystal that really has none."], "caution": "Some of these results are doubtful; see the notes after them.", "values": {"formation_energy_eV_per_atom": -1.998, "energy_above_hull_meV_per_atom": 1, "cohesive_energy_eV_per_atom": 4.57, "band_gap_eV": 0.99, "gap_is_direct": true, "least_direct_gap_eV": 0.99, "density_g_per_cm3": 5.25, "volume_Å3_per_atom": 33.01, "magnetic_order": "ferromagnetic", "kind_of_order_is_decided_in_this_method": false, "net_moment_μB_per_formula_unit": 5.0, "formation_energy_with_spin_orbit_eV_per_atom": -1.991, "band_gap_with_spin_orbit_eV": 0.86, "dimensions_of_bonding": 3, "is_polar": false, "nearest_neighbours_Å": {"Pu–Se": 2.96, "La–Se": 3.02, "Rb–Se": 3.43}, "neighbours": {"Rb1": "6 Se (4 at 3.43 and 2 at 3.49 Å) [RbSe₆ octahedron, angles 78 to 102°]", "Rb2": "6 Se (4 at 3.44 and 2 at 3.48 Å) [RbSe₆ octahedron, angles 78 to 101°]", "La": "6 Se at 3.02 Å [LaSe₆ octahedron, angles 84 to 95°]", "Pu": "6 Se (4 at 2.96 and 2 at 2.97 Å) [PuSe₆ octahedron, angles 86 to 94°]", "Se1": "1 Pu at 2.97 Å, 2 La at 3.02 Å and 3 Rb (2 at 3.44 and 1 at 3.49 Å)", "Se2": "1 Pu at 2.96 Å, 2 La at 3.02 Å and 3 Rb (1 at 3.43, 1 at 3.44 and 1 at 3.48 Å)"}, "lowest_mixture_of_other_formulas": [{"formula": "RbLaSe2", "space_group": "R-3m", "share_of_atoms": 0.667, "formation_energy_eV_per_atom": -2.088, "structure_is_from": "the Materials Project"}, {"formula": "RbPuSe2", "space_group": "R-3m", "share_of_atoms": 0.333, "formation_energy_eV_per_atom": -1.82, "structure_is_by_analogy": true}], "energy_above_that_mixture_meV_per_atom": 1}, "structure": {"cell": {"a": 7.636, "b": 13.184, "c": 8.271, "beta": 107.92}, "sites": [["Rb", "2a", 0, 0, 0], ["Rb", "4g", 0, 0.3319, 0], ["La", "4h", 0, 0.1665, 0.5], ["Pu", "2d", 0, 0.5, 0.5], ["Se", "4i", 0.2407, 0, 0.7035], ["Se", "8j", 0.2312, 0.3367, 0.7028]], "relaxed_in": "r²SCAN+rVV10", "before_relaxation": {"source": "a calculated one from the Alexandria database", "space_group": "C2/m", "cell": {"a": 7.687, "b": 13.317, "c": 8.371, "beta": 107.82}, "sites": [["Rb", "2a", 0, 0, 0], ["Rb", "4g", 0, 0.3324, 0], ["La", "4h", 0, 0.1666, 0.5], ["Pu", "2d", 0, 0.5, 0.5], ["Se", "4i", 0.2403, 0, 0.6993], ["Se", "8j", 0.2295, 0.3369, 0.699]]}}, "notes_on_the_results": {"notes": ["Another state ties with parallel spins, which are shown by convention.", "Through its 6 Se, La shares edges with 3 La and 3 Pu. Through its 6 Se, Pu shares edges with 6 La. That count leaves out Rb.", "The magnetic order is undecided, since the lowest states are too close to rank with confidence.", "The band gap is direct, at a point near k = (0, 0.72, 0). Both edges of the gap belong to the majority spin. The valence bands are as high at the zone-boundary point k = (0, 1, 0), to within 0.01 eV. The conduction bands are as low at a point near k = (0.1, 0.67, −0.15), to within 0.01 eV. r²SCAN puts the filled 5f levels of plutonium too high and the empty ones too low, so the real gap may be much wider than r²SCAN's. Here k is in the reciprocal axes of the conventional cell."]}, "run_times": {"relaxation_and_ground_state": ["The learned potential PET-OMat, first guess at the structure, which DFT may not use (12 atoms): 9 s on 4 vCPUs (AMD EPYC).", "r²SCAN+rVV10 single point, 4 runs (12 atoms, spin-polarised): from 2.0 min (36 k-points, light settings) to 2.8 min (3×3×3 k-mesh) on 4 vCPUs (Intel Xeon), summing to 9.2 min.", "r²SCAN+rVV10 single point, 13 runs (spin-polarised): from 16 s (12 atoms, 42 k-points, light settings) to 5.0 min (24 atoms, 64 k-points) on 16 vCPUs, summing to 24 min.", "r²SCAN+rVV10 relaxation, 3 runs (spin-polarised): from 1.8 min (12 atoms, 48 k-points, 2 steps) to 6.4 min (24 atoms, 12 k-points, 2 steps) on 16 vCPUs (Intel Xeon), summing to 11 min.", "r²SCAN+rVV10 single point with band energies, 3 runs (12 atoms, spin-polarised): from 23 s (32 k-points, bands at 18 k-points) to 3.4 min (128 k-points, bands at 119 k-points) on 16 vCPUs, summing to 5.8 min.", "r²SCAN+rVV10+SOC single point with band energies, 2 runs (12 atoms, 32 k-points): 2.0 min (bands at 18 k-points) and 21 min (with a search for the band edges over many further k-points) on 16 vCPUs.", "Together these used 17 vCPU-hours."]}}